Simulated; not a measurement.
{"material": "amorphous Si₃₉Ca₃₇B₂₄ oxide", "family": "silicate glasses and oxynitrides", "design": {"base": "B", "second": "Ca", "second_percent": 37, "third": "Si", "third_percent": 39, "fourth": null, "fourth_percent": 0, "nitrogen": 0}, "nominal_atomic_percent": {"B": 9.56, "Ca": 14.74, "O": 60.16, "Si": 15.54}, "method": "The learned potential PET-MAD-S 1.6 cooled 6 melts of about 103 atoms (starting temperature 3700 to 4100 K) at 100 to 110 K/ps, with its pressure corrected to DFT's, to 45% of their starting temperature, and then to 300 K in a few ps. r²SCAN+rVV10 then relaxed each glass's atoms and volume at 0 K. Springs kept the hot anions from pairing. So fast a quench leaves more disorder than a real glass has, and the composition may really crystallise or unmix. VASP then calculated the cells in r²SCAN+rVV10 at one k-point, without spin. A cell counts as relaxed if no force is over 0.15 eV/Å. A learned potential proposes how the ions follow a strain or a field, and directions in which it slides are pinned. That can leave one cell's modulus a fifth too high. The moduli are Voigt's averages, an upper bound. Neighbours are counted within 1.32 times the cation's usual distance to its three nearest anions, and their means are over the cations. The mean bond length averages each kind of bond's median. The formation energy is from the elements' crystals and molecules, whose runs had their own cutoff and k-meshes, with no correction. The electrons' responses are plain r²SCAN's. The spectrum is of independent electrons on a finer mesh, with the empty bands raised by HSE06's shift. Tauc's line is fitted where α is 30,000 to 200,000 per cm, and no gap is given where it ends well below the cells' lowest transitions. The index is at 633 nm, from ε∞ in a finite field, with that spectrum's dispersion.", "check_against_measurements": {"summary": "Against measurements on dense films and bulk glasses of oxides and oxynitrides, this method's mean error, and its root-mean-square error in a change, were: density 1% low and 5% (45 cases); Young's modulus 18% low and 21% (29 cases); index 1% high and 3% (34 cases); dielectric constant κ 3% low and 37% (76 cases); Tauc gap 13% low and 23% (31 cases, and 1 with no value). Over amorphous materials of all sorts, they were 1% high and 2% for 50 bond lengths, and 1% high and 13% for 53 coordination numbers. No formation energy or thermal conductivity was compared.", "properties": {"density": {"bar": "met", "least_change_taken_as_resolved": "12%"}, "Young's modulus": {"bar": "missed, with an error in a change of 21% (23% among films), against a bar of 11% and 64% for predicting no change", "least_change_taken_as_resolved": "26%"}, "refractive index": {"bar": "missed, with an error in a change of 4.1% among films, against a bar of 3.5% and 19% for predicting no change", "least_change_taken_as_resolved": "7%"}, "dielectric constant κ": {"bar": "missed, with an error in a change of 37% (45% among films), against a bar of 15% and 90% for predicting no change", "least_change_taken_as_resolved": "57%"}, "Tauc gap": {"bar": "missed, with an error in a change of 23%, against a bar of 9% and 39% for predicting no change", "least_change_taken_as_resolved": "26%"}, "mean bond length": {"bar": "missed, with an error in a change of 2.7% among films, against a bar of 2% and 22% for predicting no change", "least_change_taken_as_resolved": "4%"}, "mean coordination number": {"bar": "missed, with an error in a change of 13% (15% among films), against a bar of 10% and 69% for predicting no change", "least_change_taken_as_resolved": "17%"}}}, "density_g_per_cm3": {"mean": 2.688, "standard_error": 0.015, "cells": 6}, "youngs_modulus_gpa": {"mean": 67.72, "standard_error": 5.068, "cells": 6}, "refractive_index": {"mean": 1.612, "standard_error": 0.003, "cells": 4}, "static_dielectric_constant": {"mean": 7.49, "standard_error": 0.089, "cells": 4}, "tauc_gap_ev": {"mean": 6.698, "standard_error": 0.049, "cells": 4}, "mean_coordination": {"mean": 4.684, "standard_error": 0.049, "cells": 6}, "mean_bond_length_angstrom": {"mean": 1.982, "standard_error": 0.007, "cells": 6}, "formation_energy_ev_per_atom": {"mean": -3.056, "standard_error": 0.005, "cells": 6}, "reuss_lower_bound_on_youngs_modulus_gpa": 60.117, "neighbours": {"B": {"O": {"number": 3.117, "median_distance_angstrom": 1.387}}, "Ca": {"O": {"number": 6.429, "median_distance_angstrom": 2.403}}, "O": {"B": {"number": 0.501, "median_distance_angstrom": 1.387}, "Ca": {"number": 1.568, "median_distance_angstrom": 2.403}, "Si": {"number": 1.032, "median_distance_angstrom": 1.631}}, "Si": {"O": {"number": 4.01, "median_distance_angstrom": 1.631}}}, "spectrum": {"note": "Near and below the gap it includes the defect states that so fast a quench leaves.", "photon_energy_ev": [5.7, 6.2, 6.7, 7.2, 7.7, 8.2, 8.7, 9.2, 9.7], "epsilon_2": [0.001, 0.009, 0.038, 0.124, 0.286, 0.602, 1.08, 1.712, 2.287]}, "notes_on_the_results": {"remarks": ["HSE06's highest filled and lowest empty levels at Γ, which may be a defect's, lie 5.74, 6.15, 6.06, 5.56 eV apart in the cells. It puts the six levels on each side of the gap 1.21 eV further apart, on average, than r²SCAN does.", "Tauc's line is fitted to the cells' mean r²SCAN spectrum of independent electrons, raised by that much, where α is 30,000 to 200,000 cm⁻¹. α first reaches 10,000 cm⁻¹ at 6.85 eV and 100,000 cm⁻¹ at 8.05 eV.", "The cells' own indices are 1.610, 1.619, 1.605, 1.614, and those cells' mean density is 2.674 g/cm³."]}, "run_times": ["melt and quench on the learned potential PET-MAD-S 1.6 (with VASP's single points, to correct its pressure), 6 runs (103 to 105 atoms): 4,679 to 8,421 s each on 4 vCPUs (AMD EPYC, Intel Xeon).", "r²SCAN+rVV10 relaxation in VASP, 6 runs (103 to 105 atoms): 500 to 1,407 s each on 16 vCPUs (AMD EPYC).", "r²SCAN response to a field in VASP, 4 runs (103 atoms): 712 to 1,566 s each on 16 vCPUs (AMD EPYC, Intel Xeon).", "r²SCAN+rVV10 force constants in VASP, 4 runs (103 atoms): 471 to 622 s each on 16 vCPUs (AMD EPYC, Intel Xeon).", "r²SCAN+rVV10 elastic constants in VASP, 6 runs (103 to 105 atoms): 685 to 991 s each on 16 vCPUs (AMD EPYC, Intel Xeon).", "HSE06 levels in VASP, 4 runs (103 atoms): 115 to 232 s each on 16 vCPUs (AMD EPYC, Intel Xeon).", "r²SCAN optical spectrum in VASP, 4 runs (103 atoms): 424 to 528 s each on 16 vCPUs (AMD EPYC, Intel Xeon)."]}